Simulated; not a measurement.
{"formula": "Gd2W2O9", "space_group": "Pbcn", "property": "refractive index and optical absorption", "method": {"name": "r²SCAN by independent particles, moved to HSE06's gap, without excitons, local fields, phonons or spin–orbit coupling", "program": "dft", "known_error": "We have no test on magnets, and in our tests on 54 other crystals with direct gaps over 1.2 eV, it missed the refractive index measured below the gap by 3% on average."}, "notes": ["In a magnet one shift for all transitions is crude, and those within an ion's own shell, which colour many such crystals, are missing. If p, d or f levels of W form a band edge, spin–orbit coupling mixes them, which can brighten a weak or forbidden transition, though not one that parity forbids, and can shrink the spread between polarisations. r²SCAN misplaces the f levels of Gd, so the transitions from or to them are unreliable.", "Spin–orbit coupling, which is left out, narrows the band gap by an estimated 0.07 eV, and may move the onsets by as much.", "The onsets share the error of HSE06's gap. In our tests on 25 oxides of early transition metals to which it gave 2 to 4 eV, HSE06 missed the measured gap, mostly an edge of absorption, by 0.4 eV on average, and was usually too wide.", "The remaining notes are on the crystal's structure and ground state.", "The gap in r²SCAN is typically 20 to 30% too narrow, by our tests.", "r²SCAN can choose the wrong magnetic order, or give one to a crystal that really has none."], "caution": "The crystal's structure or ground state is in some doubt; see the notes after the results.", "values": {"refractive_index_at_long_wavelengths": 2.14, "electronic_permittivity": 4.58, "refractive_index_at_589_nm": 2.2, "refractive_index_at_589_nm_by_polarisation": {"along a": 2.23, "along b": 2.22, "along c": 2.14}, "birefringence_at_long_wavelengths": 0.079, "birefringence_at_589_nm": 0.091, "abbe_number": 27, "onset_of_direct_absorption_at_1_per_μm_eV": 4.16, "onset_above_band_gap_eV": 0.41, "onset_of_direct_absorption_at_10_per_μm_eV": 4.99, "direct_absorption_at_589_nm_per_μm": 0, "efficiency_of_an_ideal_solar_cell_0.5_μm_thick_by_direct_absorption_percent": 0.0}, "structure": {"cell": {"a": 23.171, "b": 5.386, "c": 5.552}, "sites": [["Gd", "8d", 0.2, 0.2283, 0.067], ["W", "8d", 0.0751, 0.2543, 0.6383], ["O", "4c", 0, 0.657, 0.25], ["O", "8d", 0.056, 0.0637, 0.3959], ["O", "8d", 0.098, 0.465, -0.013], ["O", "8d", 0.1461, 0.1264, 0.7023], ["O", "8d", 0.2419, 0.4972, 0.3242]], "relaxed_in": "r²SCAN", "starting_structure": "a calculated one from the Materials Project"}, "ground_state": {"method": "r²SCAN", "program": "dft", "energy_above_hull_meV_per_atom": 65, "magnetic_order": "antiferromagnetic"}, "notes_on_the_results": {"notes": ["Every transition is moved up by 0.99 eV, which makes the least direct gap 3.87 eV, as in HSE06. The band gap in HSE06 is 3.75 eV, and without phonons nothing is absorbed between the two.", "The transition across r²SCAN's least direct gap, at Γ, is forbidden or nearly so: its Kane energy 2|p|²/m is under 0.01 eV. The first transition at that point whose mean Kane energy is 1 eV or more lies 1.40 eV higher.", "Some polarisation reaches 1 per μm at 4.11 eV, and at 4.50 eV all of them do, a spread of 0.38 eV. By axis, it is first reached at 4.11 eV along a, 4.16 eV along b and 4.50 eV along c. In between, the strongest absorption falls back to 1.6 per μm, at 4.45 eV.", "Up to 11 eV, the mean ε₂, smoothed by 0.1 eV, has a peak of 6.5 at 5.9 eV.", "The remaining notes are on the crystal's structure and ground state.", "Another structure of this formula, one from the Materials Project in space group P2_1/c, lies 65 meV per atom below the crystal."]}, "run_times": {"this_property": ["HSE06 single point with band energies (52 atoms, 12 k-points, bands at 7 k-points, spin-polarised): 5.4 min on 32 vCPUs (Intel Xeon).", "r²SCAN single point with independent-particle optics (52 atoms, 60 k-points, 30-point k-mesh for the optics, 522 bands, k·p interpolation between the k-points, spin-polarised): 8.9 min on 16 vCPUs (Intel Xeon).", "r²SCAN single point with independent-particle optics (52 atoms, 60 k-points, 1 k-point for the optics, 216 empty bands, spin-polarised): 19 min on 16 vCPUs (Intel Xeon).", "Together these used 10 vCPU-hours."]}}